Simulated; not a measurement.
{"formula": "Rb2VBr4Cl2", "space_group": "I4/mmm", "property": "relaxed structure and formation energy", "method": {"name": "r²SCAN+U+rVV10 (U = 1 eV on V)", "program": "dft", "known_error": "On oxides and halides with a U in our tests, it missed measured formation enthalpies by 0.03 eV per atom and volumes by 2% on average. Its competing phases and elements may have used any of our builds. Put on one zero, their energies agreed within 0.13 meV per atom in nine of ten, but about one magnetic run in fifty ended in another state."}, "notes": ["A learned potential took the relaxation's first steps, and DFT finished it. No distortion of lower symmetry was looked for, except any that an order of spins or orbitals brings, so the crystal may be unstable against one.", "The hull is built from a list of measured and predicted phases of these elements, in the same method. Most of those were relaxed by a learned potential and then loosely by DFT, which in a few left the potential's cell as it was.", "The energies of the metals with a U, and of O₂, F₂ and Cl₂, each have a shift that is fitted to measured formation enthalpies.", "The formation energy is relative to bcc Rb, V's fitted energy, solid Br₂ and Cl₂'s fitted energy.", "Our list of phases has no other structure of this formula, so none was compared.", "Its gap is called direct or indirect in the zone of the magnetic cell, which is twice as large as the crystal's primitive cell and folds its bands.", "In our tests on five chlorides and bromides, the gap in r²SCAN with a U was up to 1.5 eV too narrow.", "r²SCAN+U+rVV10 can choose the wrong magnetic order, or give one to a crystal that really has none.", "A U can give moments to a compound with one d electron that really has none, as it does the metal SrVO₃, and VO₂, whose ions really pair."], "caution": "Some of these results are doubtful; see the notes after them.", "values": {"formation_energy_eV_per_atom": -1.528, "energy_above_hull_meV_per_atom": 8, "band_gap_eV": 0.8, "gap_is_direct": true, "least_direct_gap_eV": 0.8, "density_g_per_cm3": 3.85, "volume_Å3_per_atom": 29.37, "magnetic_order": "antiferromagnetic", "kind_of_order_is_decided_in_this_method": true, "net_moment_μB_per_formula_unit": 0.0, "dimensions_of_bonding": 3, "is_polar": false, "nearest_neighbours_Å": {"V–Cl": 2.26, "V–Br": 2.52, "Rb–Br": 3.56}, "neighbours": {"Rb": "8 Br at 3.56 Å and 4 Cl at 3.72 Å [RbBr₈Cl₄ cuboctahedron]", "V": "2 Cl at 2.26 Å (180° apart) and 4 Br at 2.52 Å [VCl₂Br₄ octahedron]", "Br": "1 V at 2.52 Å and 4 Rb at 3.56 Å", "Cl": "1 V at 2.26 Å and 4 Rb at 3.72 Å"}, "lowest_mixture_of_other_formulas": [{"formula": "Rb3V2Br9", "space_group": "P6_3/mmc", "share_of_atoms": 0.432, "formation_energy_eV_per_atom": -1.499, "structure_is_from": "the Materials Project"}, {"formula": "Rb3V2Cl9", "space_group": "P6_3/mmc", "share_of_atoms": 0.346, "formation_energy_eV_per_atom": -1.888, "structure_is_by_analogy": true}, {"formula": "RbBr3", "space_group": "Pnma", "share_of_atoms": 0.222, "formation_energy_eV_per_atom": -1.063, "structure_is_by_analogy": true}], "energy_above_that_mixture_meV_per_atom": 8}, "structure": {"cell": {"a": 7.432, "c": 9.572}, "sites": [["Rb", "4d", 0, 0.5, 0.25], ["V", "2a", 0, 0, 0], ["Br", "8h", 0.2396, 0.2396, 0], ["Cl", "4e", 0, 0, 0.2359]], "relaxed_in": "r²SCAN+U+rVV10 (U = 1 eV on V)", "before_relaxation": {"source": "a calculated one, made by putting other elements into a structure from the Materials Project or the Crystallography Open Database and relaxing it with the learned potential PET-OMat", "space_group": "I4/mmm", "cell": {"a": 7.57, "c": 10.274}, "sites": [["Rb", "4d", 0, 0.5, 0.25], ["V", "2a", 0, 0, 0], ["Br", "8h", 0.2359, 0.2359, 0], ["Cl", "4e", 0, 0, 0.2223]]}}, "notes_on_the_results": {"notes": ["The relaxed crystal is itself among the listed phases, one from Alexandria.", "The spins lie 7.1 Å or more apart and hardly couple, so they would be paramagnetic at all but the lowest temperatures.", "Occupations of the d shells' natural orbitals, out of 1 for each spin, with U = 1 eV on V: V, majority 1.00, 0.46, 0.39, 0.21 × 2 and minority 0.37, 0.36, 0.15 × 2, 0.09.", "The electrons with a U may settle in several states, and this is the lowest that a search found in this cell."]}, "run_times": {"relaxation_and_ground_state": ["r²SCAN+U+rVV10 single point, 13 runs: from 5 s (9 atoms, 75 k-points, light settings) to 40 s (18 atoms, 16 k-points, spin-polarised, light settings) on 4 vCPUs, summing to 3.7 min.", "r²SCAN+U+rVV10 single point, 4 runs (18 atoms, spin-polarised): from 6 s (32 k-points, light settings) to 21 s (72 k-points) on 16 vCPUs, summing to 53 s.", "r²SCAN+U+rVV10 search for the lowest filling of the orbitals, 2 runs (spin-polarised, light settings): 19 s (18 atoms, 4 k-points) and 2.1 min (9 atoms, 2×2×2 k-mesh) on 4 vCPUs.", "r²SCAN+U+rVV10 relaxation (9 atoms, 75 k-points, spin-polarised, 6 steps): 13 s on 16 vCPUs (Intel Xeon).", "r²SCAN+U+rVV10 single point with band energies, 2 runs (18 atoms, 72 k-points, spin-polarised): 35 s (bands at 70 k-points) and 43 s (bands at 35 k-points) on 16 vCPUs (Intel Xeon).", "Together these used 63 vCPU-minutes."]}}